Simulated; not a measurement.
{"formula": "Ta2VPt", "space_group": "Ama2", "property": "Bader charges", "method": {"name": "r²SCAN, with Bader's analysis of the density", "program": "our DFT code", "known_error": "In our tests on over 100 crystals, our DFT code's and VASP's mean charges of an element differed by 0.01 e in the median, and by about 0.3 e at most, in perchlorates, where our DFT code's match a calculation with all the electrons."}, "notes": ["A Bader charge is not an oxidation state: in a salt it's usually smaller, and in an alloy it also counts how the atoms share the space.", "Our own script averages the atoms' charges, and gives any maximum of the density on a bond between two like atoms of a non-metal or metalloid to those atoms.", "Electrons between the atoms, as in an electride, count as an atom's unless the density has a maximum there.", "The values leave out spin–orbit coupling.", "The remaining notes are on the crystal's structure and ground state.", "r²SCAN can give a metal moments that are too large, or that the real one lacks, and can choose the wrong order."], "caution": "The crystal's structure or ground state is in some doubt; see the notes after the results.", "values": {"mean_charges_e": {"Ta": 0.72, "V": 0.79, "Pt": -2.22}, "mean_basin_volumes_Å3": {"Ta": 15.3, "V": 11.2, "Pt": 22.9}}, "structure": {"cell": {"a": 5.113, "b": 7.153, "c": 7.088}, "sites": [["Ta", "4a", 0, 0, 0], ["Ta", "4b", 0.25, 0.1259, 0.3869], ["V", "4b", 0.25, 0.3757, 0.1374], ["Pt", "4b", 0.25, 0.2538, 0.7585]], "relaxed_in": "r²SCAN", "starting_structure": "a calculated one from the Open Quantum Materials Database"}, "ground_state": {"method": "r²SCAN", "program": "our DFT code", "energy_above_hull_meV_per_atom": 10, "magnetic_order": "antiferromagnetic", "kind_of_order_is_decided_in_this_method": false}, "notes_on_the_results": {"notes": ["The remaining notes are on the crystal's structure and ground state.", "The magnetic order is undecided, since the lowest states are too close to rank with confidence."]}, "run_times": {"this_property": ["Our DFT code, r²SCAN single point with Bader charges (8 atoms, 700 k-points, spin-polarised): 2.6 min on 16 vCPUs (Intel Xeon)."]}}